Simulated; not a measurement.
{"fragment": "SiH3N(CH3)2", "formula": "SiC2H9N", "covered_by": "Si*, 18 in the cell, or 15.6 a nm²", "face": "NiSi₂(111)", "about": "Part of a network of reactions for the thermal atomic layer deposition of NiSi2 on itself. The slab was cut from the crystal at rev-vdW-DF2's lattice (a = 5.437 Å), and is 10.9 Å thick, with its lowest 50% of atoms held and Si outermost. In rev-vdW-DF2 it had the lowest surface energy of 18 endings of 9 low-index faces that aren't polar, each in its smallest cell, at chemical potentials midway between those of the film's equilibria with its two neighbouring solids. In rev-vdW-DF2's tests of this slab with Cl, CO and an adatom, a finer k-mesh than the energies' moved an energy of adsorption by up to 0.02 eV (2.5%), a wider cell (where the site was the same) by 0.009 eV (1.1%), and more held layers by 0.01 eV (1.2%), where the percentages are of those energies' mean size.", "method": "Plane-wave PAW DFT in our DFT code. rev-vdW-DF2 made the structures and vibrations, from starts that learned potentials proposed, and r²SCAN+rVV10, optB88-vdW and RPBE are single points on those structures. optB88-vdW is close kin to rev-vdW-DF2, so their agreement shows little. RPBE has no dispersion, so it binds large fragments too weakly, to the slab and to each other. A star marks what is adsorbed. Energies are electronic, with no zero-point energy unless they say so. PET-MAD ran with D3 dispersion. The slab is Ni36Si72, with its lowest 54 atoms held, in a cell of 1.15 nm² by 32.5 Å, with a dipole correction. Its k-mesh is 2×2 shifted for structures and 3×3 shifted for energies, which are extrapolated from a Gaussian smearing of 0.2 eV. Each energy had a search for lower electronic states. rev-vdW-DF2's also tested for a magnet, and the other methods have spin only where it found one. In a bond or a structure the slab's atoms are marked (s) and the layer's (l), and z is from the slab's highest atom under the layer alone. Atoms count as bonded within 1.22 times the sum of their covalent radii plus 0.1 Å, and hollows of different stacking aren't told apart. Wavenumbers are with the slab held still, so by the reduced mass the stretch of a bond to one of its atoms is too low, by up to about half where that atom is much the lighter. The layer is held still too, so the stretch of a heavy atom's bond to one of its light atoms can be several times too low. The layer serves as the surface. Its atoms stay near their places in the lowest arrangement found in which all touch the slab, and none of the slab's moves by over about 1.8 Å. Each energy is taken against that layer alone. Whatever the equation names is added to the whole layer. Whether such a layer would form, or last at a process's temperature, isn't tested here.", "the_layer_alone_in_rev-vdW-DF2": {"copies_by_their_bonds": {"Si to 1 Ni and 3 Si": 9, "Si to 1 Si": 9}, "contacts_of_bonding_length_between_copies": {"Si–Si": 27}}, "known_errors": ["Against 9 binding energies of H, O and small molecules on Ru, Rh and Ir, derived from measurements, the mean absolute error was 0.33 eV (29% of the mean size) in rev-vdW-DF2, 0.49 (43%) in r²SCAN+rVV10, 0.33 (29%) in optB88-vdW and 0.29 (25%) in RPBE. In rev-vdW-DF2, all of them were too strong. RPBE's error is mostly that of NH₃ and two alkanes, which it binds too weakly or not at all. In rev-vdW-DF2, 7 differences between them of over 0.2 eV (0.61 on average) were 25% off, and 100% had the right sign. So rev-vdW-DF2 missed our pass mark (0.2 eV and 25%, with differences under 50% off and 85% right in sign). Trends between faces are barely tested. No measured case had a halogen, a precursor or a large ligand, or was on Mo or a compound.", "That check is of clean faces. Among spectators only two values were checked, water's binding among O on Ru and CO's barrier to burning among O on Rh (with 0.44 of a layer, against the measured 0.5), and the mean absolute error was 0.18 eV (20% of the mean size) in rev-vdW-DF2, 0.33 (37%) in r²SCAN+rVV10, 0.18 (21%) in optB88-vdW and 0.27 (30%) in RPBE. These are too few for a pass.", "A lower arrangement may exist. A fragment that is no step's reactant has seldom had such a start.", "Of 161 random states and tops on covered faces, a search twice as long from another seed found one lower by over 0.1 eV for 29 (18%), by 1.12 eV at most, and only a higher one for 25. It found one for 1 of the 2 that had none.", "In 14 random cases with no spin in the narrower cells, VASP's r²SCAN+rVV10 gave the saddles' heights over their two ends within 0.008 eV of this program's on average (1.0% of their mean size), and 0.04 eV at worst."], "search": "The learned potential PET-MAD relaxed 112 starts, and then 64 changes to the lowest. The starts brought the free molecule down onto the layer, so a lower form may lie behind a barrier. Another learned potential relaxed the lowest again, with more starts. DFT relaxed 6 of the proposed structures. The given state is from one that was taken from the path of a step.", "reaction": "SiH3N(CH3)2(g) → SiH3N(CH3)2*", "its_energy_eV": {"covered": {"rev-vdW-DF2": -0.86, "r²SCAN+rVV10": -0.94, "optB88-vdW": -1.09, "RPBE": 0.25, "range": "1.34 eV, 171% of their mean size (0.23 eV without RPBE)", "signs": "differ, but only by RPBE's"}, "clean": {"rev-vdW-DF2": -0.93, "r²SCAN+rVV10": -1.06, "optB88-vdW": -0.97, "RPBE": 0.16}}, "rise_from_the_clean_face_eV": {"rev-vdW-DF2": 0.07, "r²SCAN+rVV10": 0.12, "optB88-vdW": -0.12, "RPBE": 0.09, "range": "0.24 eV, of values near zero (0.24 eV without RPBE)", "signs": "differ"}, "in_rev-vdW-DF2": {"bonded": "N to 1 Si", "bonded_on_the_clean_face": "N to 1 Si", "bonds_to_the_slab_Å": {"N5–Si(l)": [1.98]}, "own_bonds_Å": {"C1–N5": 1.5, "N5–C6": 1.5, "N5–Si10": 1.84, "Si10–H11": 1.48, "Si10–H12": 1.49, "Si10–H13": 1.48}, "bader_charge_e": -0.04, "bader_charges_e": {"C1": 0.25, "N5": -1.53, "C6": 0.25, "Si10": 2.7}, "work_function_eV": {"the_layer_alone": 4.77, "with_it": 3.25}, "wavenumbers_cm-1": "50 64 74 144 201 211 219 263 269 292 331 431 598 635 670 844 873 878 908 984 1078 1089 1155 1198 1380 1405 1420 1429 1440 1446 2152 2201 2225 2931 2932 3006 3006 3021 3024", "structure_Å": "C1 0.00 0.00 5.30; H2 0.00 1.04 4.93; H3 -0.89 -0.52 4.90; H4 -0.03 -0.01 6.40; N5 1.24 -0.70 4.82; C6 1.22 -2.12 5.32; H7 1.19 -2.13 6.42; H8 0.34 -2.63 4.92; H9 2.12 -2.64 4.96; Si10 2.72 0.16 5.49; H11 2.65 1.56 5.00; H12 2.54 0.08 6.97; H13 3.90 -0.61 5.02; Si(l) 1.28 -0.69 2.85"}, "doubts": ["Some of these results are doubtful; see the notes after them."], "notes_on_the_results": {"doubts": ["SiH3N(CH3)2* moves an atom of the slab or the layer by 1.18 Å, so it doesn't simply lie on the face as that was cut."]}, "run_times": ["a search for a fragment's layers with the learned potential PET-MAD (129 atoms): 3,088 s on 16 vCPUs (AMD EPYC).", "anneals by molecular dynamics, and relaxations with a learned potential, and not DFT (126 atoms): 99 s on one shared H100.", "relaxations with a learned potential, and not DFT, 2 runs (126 to 139 atoms): 1 to 35 s each on one shared H100.", "rev-vdW-DF2 relaxation of a slab in our DFT code, 8 runs (126 to 139 atoms): 67 to 416 s each on 16 vCPUs (AMD EPYC, Intel Xeon).", "rev-vdW-DF2 single point on a slab in our DFT code, with a search for lower electronic states, 4 runs (126 to 139 atoms): 61 to 525 s each on 16 vCPUs (AMD EPYC, Intel Xeon).", "a search for a fragment's poses with the learned potential PET-MAD (139 atoms): 1,220 s on 16 vCPUs (AMD EPYC).", "r²SCAN+rVV10 single point on a slab in our DFT code, with a search for lower electronic states, 2 runs (126 to 139 atoms): 182 to 257 s each on 16 vCPUs (AMD EPYC).", "optB88-vdW single point on a slab in our DFT code, with a search for lower electronic states, 2 runs (126 to 139 atoms): 64 to 178 s each on 16 vCPUs (AMD EPYC, Intel Xeon).", "RPBE single point on a slab in our DFT code, with a search for lower electronic states, 2 runs (126 to 139 atoms): 45 to 46 s each on 16 vCPUs (AMD EPYC).", "rev-vdW-DF2 force constants of an adsorbate by finite differences in our DFT code, 3 runs (139 atoms): 759 to 1,825 s each on 16 vCPUs (Intel Xeon)."]}